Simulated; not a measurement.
{"formula": "RbLi(BH4)2", "space_group": "Cmc2_1", "property": "orbital make-up of the electronic states", "method": {"name": "r²SCAN, with Löwdin's projections of the states", "program": "our DFT code", "known_error": "In our tests on 61 crystals, our DFT code and VASP agreed within 0.05 eV on a centre and 1 point on a share nine times in ten, but another choice of orbitals often changes a share by 10 to 60% of itself, and typically moves a centre by 0.1 eV, or by 0.3 for an early metal's d and 0.7 for a metal's p."}, "notes": ["Our DFT code projects the states on free atoms' orbitals, made orthogonal by Löwdin's method, and our own script averages over energy, so counts and shares are approximate.", "A shell's centre is the mean energy of the middle 80% of its filled states, over all its element's atoms, and its marks are the means around their 10% and 90% points. Its count includes its share of the bonds, so a formally empty shell has one too.", "Energies are from the valence-band top, and states are counted down to −12 eV, or −17 for Rb 4p and B 2p. A shell may have gaps between its marks, so its centre is a mean and needn't be a level. Weight in a distant band can pull a mark far out, and the centre too.", "The shares of the highest filled and the lowest empty state are means over any states that are degenerate with them. Those within 0.3 eV can differ, since a flatter band nearby can outweigh that state.", "These states are calculated without spin–orbit coupling, which would split Rb 4p.", "The remaining notes are on the crystal's structure and ground state.", "The gap in r²SCAN is typically 20 to 30% too narrow, by our tests."], "caution": "Some of these results are doubtful; see the notes after them.", "values": {"filled_shells": {"Rb 4p": {"electrons_per_atom": 6.0, "centre_eV": -8.25, "lower_mark_eV": -8.4, "upper_mark_eV": -7.7}, "B 2p": {"electrons_per_atom": 2.9, "centre_eV": -0.78, "lower_mark_eV": -1.7, "upper_mark_eV": -0.1}, "H 1s": {"electrons_per_atom": 1.0, "centre_eV": -2.01, "lower_mark_eV": -6.2, "upper_mark_eV": -0.2}}, "shares_within_0.3_eV_of_the_valence_band_top_percent": {"H 1s": 50, "B 2p": 48, "the rest": 1}, "shares_within_0.3_eV_of_the_conduction_band_bottom_percent": {"B 2p": 28, "H 1s": 23, "the rest": 48}, "shares_of_the_highest_filled_state_percent": {"H 1s": 50, "B 2p": 49, "the rest": 1}, "shares_of_the_lowest_empty_state_percent": {"B 2p": 30, "H 1s": 23, "the rest": 47}}, "structure": {"cell": {"a": 4.5, "b": 14.2, "c": 7.838}, "sites": [["Rb", "4a", 0, 0.1269, 0], ["Li", "4a", 0, 0.3961, 0.0558], ["B", "4a", 0, 0.1881, 0.5843], ["B", "4a", 0, 0.4845, 0.7778], ["H", "4a", 0, 0.102, 0.5759], ["H", "4a", 0, 0.2218, 0.4412], ["H", "4a", 0, 0.4306, 0.3028], ["H", "4a", 0, 0.4692, 0.6246], ["H", "8b", 0.2191, 0.2133, 0.6648], ["H", "8b", 0.2239, 0.4505, 0.839]], "relaxed_in": "r²SCAN", "starting_structure": "a calculated one from the Materials Cloud three-dimensional crystals database, as copied in the data set Massive Atomic Diversity"}, "ground_state": {"method": "r²SCAN", "program": "our DFT code", "energy_above_hull_meV_per_atom": 9, "magnetic_order": "none"}, "notes_on_the_results": {"notes": ["The highest energy at which Rb 4p holds most of the states is −8.12 eV, and the next band begins 1.20 eV above that.", "The rest of the states lies in shells that aren't named, such as most elements' outer s, or in no orbital, as between the atoms. At the conduction-band bottom it is so large that the named shells are a poor description. Most metals' empty p shells aren't projected on, so their neighbours' counts and shares take in part of that weight.", "The remaining notes are on the crystal's structure and ground state.", "The crystal lies 9 meV per atom above another structure of this formula, one built by analogy with a form of KLiB₂H₈, in space group Pnma."]}, "run_times": {"this_property": ["Our DFT code, r²SCAN single point with density of states (24 atoms, 144 k-points, 1,183-point k-mesh for the density of states): 24 s on 16 vCPUs (AMD EPYC)."]}}